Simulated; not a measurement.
{"material": "Pb(001) on AlF₃(01−12) (rhombohedral trifluoride structure)", "family": "metal films on oxides and halides", "design": {"metal": "Pb(001)", "substrate": "AlF3(01-12)"}, "interface": "Pb(001) on AlF₃(01−12) (rhombohedral trifluoride structure)", "metal_structure": "fcc", "model": "A clean film on a clean face, at 0 K. It is strained to a common cell with at least six of its atoms to a layer, and never to a smaller one or a multiple of that, even where the two lattices match, so it usually meets the face at many different sites. The work of adhesion is the work to part them, or twice the metal's surface energy if that is less. The contact angle follows from it by the Young–Dupré equation.", "method": "r²SCAN+rVV10 with PAW at 450 eV, in the DFT code. The learned potential PET-MAD searched for the face's reconstruction and the film's placing, and DFT relaxed the lowest that it found, with the ceramic's lower half held and the film's outer layers rigid. There is no dipole correction. Each material's crystal and surface energy, and an insulator's band edges, were calculated once beforehand, and aren't among this design's timed runs.", "check_against_measurements": {"summary": "The work of adhesion was compared with published wetting, mostly read at second hand (Harding 1970, Ogino 1973, Li 1992, Gladkikh 2015, and others). Nearly all is of liquid drops, whose works were divided by 0.78, the median ratio of the liquids' measured tensions to the calculated surface energies. On 46 pairs, changes were 0.73 J/m² off, against 0.84 for predicting none, but changes of substrate alone were no better than predicting none, and Fe, Co and Ni on silica came out about 1 J/m² too low. So the least change is supported only for a change of metal. A single contact angle, fitted to all pairs, does better, at 0.60. Pairs that reacted in the laboratory were left out, though some are allowed here, such as Ti on MgO. The angle was not scored, and the height and the barrier are unchecked. Three pairs that were found later, on Y₂O₃ and BaTiO₃, were missed by 0.4 to 0.6 J/m², and leave those figures nearly as they are. Only 16 of the listed crystals were compared, so the rest are unchecked, as are films of Sb, Bi and compounds.", "properties": {"work of adhesion": {"bar": "missed, with an error in a change of 0.73 J/m² where at most 0.45 was allowed, and 73% of signs right where 80% were needed", "least_change_taken_as_resolved": "0.8 J/m²"}}, "failed": {"a work of adhesion's change between two substrates": "an error in a change of 0.68 J/m², against a bar of 0.45 and 0.60 for predicting no change"}}, "known_limit": "The work to part is the strained film's, while the metal's surface energy is the unstrained one. The contact angle, the cap on the work of adhesion and any interface energy therefore mix the two, and may be biased where the strain changes the film's area by over 5%, as it does in this cell. The size of that bias wasn't calculated.", "warnings": ["This face is polar, so half of its outermost plane was moved to the slab's other side. A real one may be compensated otherwise."], "work_of_adhesion_J_per_m2": 0.27, "work_to_part_J_per_m2": 0.27, "work_to_part_before_sides_relax_J_per_m2": 0.34, "work_to_part_by_PET_MAD_J_per_m2": 0.26, "given_back_as_sides_relax_J_per_m2": {"film": 0.03, "ceramic": 0.04}, "contact_angle_degrees": 115, "metal_surface_energy_J_per_m2": 0.47, "ceramic_surface_energy_mean_of_both_faces_J_per_m2": 1.2, "first_layer_above_highest_ceramic_atom_angstrom": 2.05, "first_layer_to_nearest_ceramic_atom": {"Pb–F": {"least_angstrom": 2.66, "mean_angstrom": 3.04, "film_atoms": 9, "film_atoms_near_the_least": 4, "near_means_within_angstrom": 0.35}, "Pb–Al": {"least_angstrom": 3.73, "mean_angstrom": 4.09, "film_atoms": 9, "film_atoms_near_the_least": 4, "near_means_within_angstrom": 0.35}}, "in_the_top_angstrom_of_a_cell_of_the_bare_face": "1 F", "area_angstrom2": 120.1, "film_principal_strains": [0.0644, 0.0217], "angle_as_laid_between_film_shortest_in_plane_bond_and_face_shortest_repeat_degrees": 27.5, "k_mesh": [3, 3, 1], "electron_barrier_with_HSE06_edges_eV": 1.9, "ceramic_HSE06_gap_on_its_mesh_eV": 10.71, "barrier_range_over_the_middle_atoms_eV": 1.22, "barrier_definition": "The bulk's HSE06 conduction edge, lined up on the electrostatic potential at the slab's middle atoms, less the slab's r²SCAN+rVV10 Fermi level. The range is the span of those atoms' line-ups. That span is between single sites of a thin, relaxed slab, and isn't the mean's error. In 173 test designs the innermost atoms alone moved the mean by at most about 0.25 eV.", "bulk_HSE06_and_r2SCAN_edges_seconds_on_16_CPUs": 45, "crystals": ["AlF₃ is indexed in R-3c, with a = 4.802 Å, c = 12.491 Å, as DFT relaxed it. It started from the Crystallography Open Database's entry 1000467, which PET-MAD relaxed first."], "structure_relaxed_by_PET_MAD": {"cell_angstrom": [[-9.603, 5.002, 0.0], [-4.802, -10.004, 0.0], [0.0, 0.0, 31.478]], "elements": ["F", "F", "F", "F", "F", "F", "F", "F", "F", "F", "F", "F", "F", "F", "F", "Al", "Al", "Al", "Al", "Al", "Al", "Al", "Al", "Al", "Al", "F", "F", "F", "F", "F", "F", "F", "F", "F", "F", "F", "F", "F", "F", "F", "F", "F", "F", "F", "F", "F", "F", "F", "F", "F", "F", "F", "F", "F", "F", "Al", "Al", "Al", "Al", "Al", "Al", "Al", "Al", "Al", "Al", "F", "F", "F", "F", "F", "F", "F", "F", "F", "F", "F", "F", "F", "F", "F", "F", "F", "F", "F", "F", "F", "F", "F", "F", "F", "F", "F", "F", "F", "F", "Al", "Al", "Al", "Al", "Al", "Al", "Al", "Al", "Al", "Al", "F", "F", "F", "F", "F", "F", "F", "F", "F", "F", "F", "F", "F", "F", "F", "Pb", "Pb", "Pb", "Pb", "Pb", "Pb", "Pb", "Pb", "Pb", "Pb", "Pb", "Pb", "Pb", "Pb", "Pb", "Pb", "Pb", "Pb", "Pb", "Pb", "Pb", "Pb", "Pb", "Pb", "Pb", "Pb", "Pb", "Pb", "Pb", "Pb", "Pb", "Pb", "Pb", "Pb", "Pb", "Pb"], "positions_angstrom": [[-6.719, -2.803, 5.5], [-6.719, 2.199, 5.5], [-1.917, -2.803, 5.5], [-6.719, -7.805, 5.5], [-11.52, -2.803, 5.5], [-8.314, -4.374, 6.813], [-8.314, 0.629, 6.813], [-3.512, -4.374, 6.813], [-3.512, 0.629, 6.813], [-13.115, -4.374, 6.813], [-8.71, -1.829, 6.856], [-8.71, 3.173, 6.856], [-3.908, -1.829, 6.856], [-8.71, -6.832, 6.856], [-3.908, -6.832, 6.856], [-9.601, -0.418, 7.382], [-9.601, 4.584, 7.382], [-4.8, -0.418, 7.382], [-9.601, -5.421, 7.382], [-4.8, -5.421, 7.382], [-7.235, -2.903, 7.082], [-7.235, 2.1, 7.082], [-2.433, -2.903, 7.082], [-7.235, -7.905, 7.082], [-12.036, -2.903, 7.082], [-6.246, -1.407, 7.564], [-11.048, -6.409, 7.564], [-1.445, -1.407, 7.564], [-6.246, -6.409, 7.564], [-11.048, -1.407, 7.564], [-5.834, -4.012, 7.54], [-5.834, 0.99, 7.54], [-10.636, 0.99, 7.54], [-5.834, -9.014, 7.54], [-10.636, -4.012, 7.54], [-7.662, -2.998, 8.924], [-7.662, 2.004, 8.924], [-2.861, -2.998, 8.924], [-7.662, -8.0, 8.924], [-12.464, -2.998, 8.924], [-9.056, -0.488, 9.027], [-9.056, 4.514, 9.027], [-4.255, -0.488, 9.027], [-9.056, -5.491, 9.027], [-4.255, -5.491, 9.027], [-5.759, -2.074, 10.357], [-5.759, 2.928, 10.357], [-10.56, 2.928, 10.357], [-5.759, -7.076, 10.357], [-10.56, -2.074, 10.357], [-6.245, -4.575, 10.357], [-6.245, 0.427, 10.357], [-11.046, 0.427, 10.357], [-1.443, 0.427, 10.357], [-11.046, -4.575, 10.357], [-7.202, -3.091, 10.707], [-7.202, 1.911, 10.707], [-2.401, -3.091, 10.707], [-7.202, -8.093, 10.707], [-12.004, -3.091, 10.707], [-9.603, -0.59, 10.707], [-9.603, 4.412, 10.707], [-4.802, -0.59, 10.707], [-9.603, -5.592, 10.707], [-4.802, -5.592, 10.707], [-8.165, -1.626, 11.118], [-8.165, 3.376, 11.117], [-3.364, -1.626, 11.12], [-8.165, -6.629, 11.119], [-3.363, -6.628, 11.119], [-8.631, -4.116, 11.119], [-8.632, 0.886, 11.119], [-3.829, -4.116, 11.12], [-3.829, 0.886, 11.12], [-13.433, -4.115, 11.12], [-5.283, -0.688, 12.531], [-10.078, -5.69, 12.531], [-0.465, -0.689, 12.541], [-5.279, -5.689, 12.53], [-10.074, -0.69, 12.536], [-6.625, -3.196, 12.411], [-6.628, 1.803, 12.412], [-1.817, -3.199, 12.405], [-6.616, -8.198, 12.405], [-11.422, -3.202, 12.408], [-8.22, -4.695, 13.935], [-8.22, 0.304, 13.952], [-3.423, -4.697, 13.938], [-3.423, 0.307, 13.916], [-13.025, -4.695, 13.965], [-8.65, -2.294, 13.92], [-8.655, 2.702, 13.928], [-3.856, -2.299, 13.892], [-8.654, -7.3, 13.901], [-3.852, -7.299, 13.89], [-9.65, -0.788, 14.328], [-9.65, 4.21, 14.345], [-4.842, -0.789, 14.317], [-9.645, -5.79, 14.32], [-4.849, -5.796, 14.318], [-7.189, -3.275, 14.034], [-7.192, 1.727, 14.035], [-2.394, -3.276, 14.022], [-7.193, -8.279, 14.021], [-11.995, -3.276, 14.027], [-6.313, -1.862, 14.617], [-6.319, 3.142, 14.61], [-1.53, -1.863, 14.612], [-6.323, -6.867, 14.607], [-11.127, -1.863, 14.614], [-5.905, -4.314, 14.658], [-5.904, 0.692, 14.664], [-10.712, 0.693, 14.652], [-5.916, -9.313, 14.661], [-10.705, -4.307, 14.654], [-9.184, -0.881, 15.964], [-9.185, 4.109, 15.976], [-4.338, -0.884, 15.942], [-9.166, -5.894, 15.951], [-4.362, -5.91, 15.948], [-16.519, -6.814, 18.657], [-15.009, -3.475, 18.696], [-18.161, -10.118, 18.694], [-13.297, -8.424, 18.607], [-11.793, -5.122, 18.648], [-14.926, -11.785, 18.641], [-19.772, -5.109, 18.618], [-18.152, -1.77, 18.688], [-21.363, -8.406, 18.728], [-18.947, -7.569, 20.881], [-17.372, -4.341, 20.876], [-15.745, -0.931, 20.891], [-15.684, -9.268, 20.854], [-14.15, -5.964, 20.892], [-12.583, -2.645, 20.865], [-12.566, -10.915, 20.882], [-10.967, -7.589, 20.875], [-9.368, -4.291, 20.881], [-16.556, -6.774, 23.501], [-14.955, -3.44, 23.501], [-18.156, -10.109, 23.501], [-13.355, -8.442, 23.501], [-11.754, -5.107, 23.501], [-14.955, -11.776, 23.501], [-19.757, -5.107, 23.501], [-18.156, -1.772, 23.501], [-21.358, -8.442, 23.501], [-18.957, -7.608, 25.978], [-17.356, -4.273, 25.978], [-15.756, -0.938, 25.978], [-15.756, -9.275, 25.978], [-14.155, -5.941, 25.978], [-12.555, -2.606, 25.978], [-12.555, -10.943, 25.978], [-10.954, -7.608, 25.978], [-9.354, -4.273, 25.978]]}, "structure_relaxed_by_DFT": {"cell_angstrom": [[-9.603, 5.002, 0.0], [-4.802, -10.004, 0.0], [0.0, 0.0, 31.478]], "elements": ["F", "F", "F", "F", "F", "F", "F", "F", "F", "F", "F", "F", "F", "F", "F", "Al", "Al", "Al", "Al", "Al", "Al", "Al", "Al", "Al", "Al", "F", "F", "F", "F", "F", "F", "F", "F", "F", "F", "F", "F", "F", "F", "F", "F", "F", "F", "F", "F", "F", "F", "F", "F", "F", "F", "F", "F", "F", "F", "Al", "Al", "Al", "Al", "Al", "Al", "Al", "Al", "Al", "Al", "F", "F", "F", "F", "F", "F", "F", "F", "F", "F", "F", "F", "F", "F", "F", "F", "F", "F", "F", "F", "F", "F", "F", "F", "F", "F", "F", "F", "F", "F", "Al", "Al", "Al", "Al", "Al", "Al", "Al", "Al", "Al", "Al", "F", "F", "F", "F", "F", "F", "F", "F", "F", "F", "F", "F", "F", "F", "F", "Pb", "Pb", "Pb", "Pb", "Pb", "Pb", "Pb", "Pb", "Pb", "Pb", "Pb", "Pb", "Pb", "Pb", "Pb", "Pb", "Pb", "Pb", "Pb", "Pb", "Pb", "Pb", "Pb", "Pb", "Pb", "Pb", "Pb", "Pb", "Pb", "Pb", "Pb", "Pb", "Pb", "Pb", "Pb", "Pb"], "positions_angstrom": [[-6.719, -2.803, 5.5], [-6.719, 2.199, 5.5], [-1.917, -2.803, 5.5], [-6.719, -7.805, 5.5], [-11.52, -2.803, 5.5], [-8.314, -4.374, 6.813], [-8.314, 0.629, 6.813], [-3.512, -4.374, 6.813], [-3.512, 0.629, 6.813], [-13.115, -4.374, 6.813], [-8.71, -1.829, 6.856], [-8.71, 3.173, 6.856], [-3.908, -1.829, 6.856], [-8.71, -6.832, 6.856], [-3.908, -6.832, 6.856], [-9.601, -0.418, 7.382], [-9.601, 4.584, 7.382], [-4.8, -0.418, 7.382], [-9.601, -5.421, 7.382], [-4.8, -5.421, 7.382], [-7.235, -2.903, 7.082], [-7.235, 2.1, 7.082], [-2.433, -2.903, 7.082], [-7.235, -7.905, 7.082], [-12.036, -2.903, 7.082], [-6.246, -1.407, 7.564], [-11.048, -6.409, 7.564], [-1.445, -1.407, 7.564], [-6.246, -6.409, 7.564], [-11.048, -1.407, 7.564], [-5.834, -4.012, 7.54], [-5.834, 0.99, 7.54], [-10.636, 0.99, 7.54], [-5.834, -9.014, 7.54], [-10.636, -4.012, 7.54], [-7.662, -2.998, 8.924], [-7.662, 2.004, 8.924], [-2.861, -2.998, 8.924], [-7.662, -8.0, 8.924], [-12.464, -2.998, 8.924], [-9.056, -0.488, 9.027], [-9.056, 4.514, 9.027], [-4.255, -0.488, 9.027], [-9.056, -5.491, 9.027], [-4.255, -5.491, 9.027], [-5.759, -2.074, 10.357], [-5.759, 2.928, 10.357], [-10.56, 2.928, 10.357], [-5.759, -7.076, 10.357], [-10.56, -2.074, 10.357], [-6.245, -4.575, 10.357], [-6.245, 0.427, 10.357], [-11.046, 0.427, 10.357], [-1.443, 0.427, 10.357], [-11.046, -4.575, 10.357], [-7.202, -3.091, 10.707], [-7.202, 1.911, 10.707], [-2.401, -3.091, 10.707], [-7.202, -8.093, 10.707], [-12.004, -3.091, 10.707], [-9.603, -0.59, 10.707], [-9.603, 4.412, 10.707], [-4.802, -0.59, 10.707], [-9.603, -5.592, 10.707], [-4.802, -5.592, 10.707], [-8.16, -1.614, 11.059], [-8.159, 3.387, 11.06], [-3.354, -1.614, 11.063], [-8.16, -6.619, 11.065], [-3.356, -6.617, 11.06], [-8.645, -4.106, 11.055], [-8.642, 0.898, 11.061], [-3.84, -4.105, 11.06], [-3.84, 0.898, 11.058], [-13.441, -4.104, 11.064], [-5.271, -0.682, 12.461], [-10.06, -5.696, 12.477], [-0.445, -0.675, 12.48], [-5.259, -5.676, 12.464], [-10.063, -0.692, 12.475], [-6.706, -3.191, 12.424], [-6.674, 1.826, 12.408], [-1.87, -3.216, 12.396], [-6.685, -8.189, 12.399], [-11.459, -3.192, 12.39], [-8.196, -4.714, 13.856], [-8.196, 0.309, 13.822], [-3.4, -4.721, 13.924], [-3.412, 0.303, 13.819], [-13.016, -4.683, 13.921], [-8.655, -2.284, 13.884], [-8.645, 2.731, 13.866], [-3.856, -2.308, 13.785], [-8.677, -7.288, 13.919], [-3.846, -7.288, 13.759], [-9.609, -0.766, 14.279], [-9.635, 4.222, 14.302], [-4.811, -0.797, 14.251], [-9.634, -5.757, 14.289], [-4.834, -5.812, 14.262], [-7.196, -3.277, 14.132], [-7.192, 1.735, 14.087], [-2.401, -3.274, 14.065], [-7.216, -8.273, 14.064], [-12.0, -3.246, 14.046], [-6.279, -1.824, 14.529], [-6.297, 3.176, 14.562], [-1.52, -1.823, 14.504], [-6.329, -6.828, 14.495], [-11.108, -1.815, 14.553], [-5.831, -4.322, 14.57], [-5.852, 0.688, 14.573], [-10.659, 0.711, 14.565], [-5.888, -9.302, 14.57], [-10.671, -4.272, 14.532], [-9.083, -0.789, 15.884], [-9.206, 4.114, 15.926], [-4.234, -0.934, 15.835], [-9.197, -5.734, 15.918], [-4.368, -6.094, 15.86], [-16.457, -6.916, 17.983], [-14.962, -3.509, 18.018], [-17.936, -9.837, 18.043], [-13.215, -8.344, 17.902], [-11.83, -4.946, 17.968], [-15.121, -11.975, 18.025], [-19.902, -4.961, 18.032], [-17.963, -2.182, 17.987], [-21.501, -8.353, 17.864], [-19.037, -7.506, 20.084], [-17.324, -4.488, 20.224], [-15.697, -0.842, 19.985], [-15.585, -9.279, 20.202], [-14.108, -5.955, 20.177], [-12.65, -2.589, 20.263], [-12.673, -10.956, 20.073], [-10.929, -7.455, 20.162], [-9.315, -4.405, 20.096], [-16.546, -6.774, 22.666], [-14.945, -3.439, 22.666], [-18.146, -10.109, 22.666], [-13.345, -8.441, 22.666], [-11.744, -5.106, 22.666], [-14.945, -11.776, 22.666], [-19.747, -5.106, 22.666], [-18.146, -1.772, 22.666], [-21.347, -8.441, 22.666], [-18.946, -7.608, 25.143], [-17.346, -4.273, 25.143], [-15.746, -0.938, 25.143], [-15.746, -9.275, 25.143], [-14.145, -5.94, 25.143], [-12.544, -2.605, 25.143], [-12.544, -10.942, 25.143], [-10.944, -7.608, 25.143], [-9.344, -4.273, 25.143]]}, "run_times": ["search of a film's placings with PET-MAD (156 atoms): 83 s on 16 vCPUs (AMD EPYC).", "r²SCAN+rVV10 relaxation of a slab, 5 runs (36 to 156 atoms): 114 to 2,362 s each on 16 vCPUs (AMD EPYC, Intel Xeon).", "r²SCAN+rVV10 levels of a slab (156 atoms): 157 s on 16 vCPUs (Intel Xeon)."]}